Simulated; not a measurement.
{"formula": "In3Ga2", "space_group": "C2/c", "property": "optical response and colour of a metal", "method": {"name": "r²SCAN", "program": "dft", "known_error": "In our tests on 21 metals, its reflectance near 633 nm missed the measured one by 4 percentage points in the median, but by 19 to 28 in copper, TiN and AuAl₂, and in an earlier test by 38 in VN."}, "notes": ["The spectrum is that of independent particles, without local fields or spin–orbit coupling. The free electrons' damping isn't calculated, but taken as 0.1 eV. The transitions between bands are smeared by 0.1 eV, and their lifetimes, which would smooth peaks and dips, are left out.", "A reflectance is a flat surface's at normal incidence, and the colour is that of its mirror reflection in daylight. They and ε are means over polarisations. The film is free-standing and has that mean ε, and the sunlight is AM1.5G. The sphere is far smaller than the wavelength, and a value for a range is a mean over photon energy.", "The lowest plasmon is taken as the first energy at which ε₁ rises through zero with an ε₂ under 2, or under 5 if that zero is sharp. The strongest peak of energy loss can lie far higher. Over 8 eV ε₁ often grazes zero, so the plasmon can be many eV wide, and another zero could have counted. Its energy hasn't been tested against measurement."], "caution": "The crystal's structure or ground state is in some doubt; see the notes after the results.", "values": {"unscreened_plasma_energy_of_free_electrons_eV": 6.56, "least_unscreened_plasma_energy_over_polarisations_eV": 5.77, "polarisation_of_plasmon_and_onset": "in the direction in which the crystal conducts best", "lowest_plasmon_eV": 11.93, "interband_onset_eV": null, "reflectance_percent": {"450 nm": 83, "550 nm": 82, "633 nm": 83, "650 nm": 83}, "permittivity_at_633_nm": {"ε1": -36, "ε2": 27}, "interband_ε2": {"0.5 eV": 133, "0.75 eV": 105, "1 eV": 84, "1.25 eV": 68, "1.5 eV": 48, "2 eV": 25, "3 eV": 8.7, "5 eV": 1.9}, "plasmonic_quality_−ε1/ε2_at_633_nm": 1.3, "colour_CIELAB": {"L*": 93, "a*": 0, "b*": 0, "C*": 0}, "sunlight_absorbed_by_an_opaque_piece_percent": 17, "daylight_through_a_10_nm_film_percent": 12, "width_of_hyperbolic_range_eV": 0.0, "absorption_of_a_small_sphere_in_water_um2_per_um3": {"400 to 700 nm": 5.9, "700 to 1350 nm": 1.6}, "mean_interband_ε2_from_800_to_2500_nm": 85}, "structure": {"cell": {"a": 9.317, "b": 9.039, "c": 5.977, "beta": 70.88}, "sites": [["In", "4e", 0, 0.0577, 0.25], ["In", "8f", 0.1652, 0.3806, 0.4311], ["Ga", "8f", 0.1465, 0.3102, 0.9243]], "relaxed_in": "r²SCAN", "starting_structure": "a calculated one from the Alexandria database"}, "ground_state": {"method": "r²SCAN", "program": "dft", "energy_above_hull_meV_per_atom": 58, "magnetic_order": "none"}, "notes_on_the_results": {"notes": ["The free electrons' plasma energy is 6.56 eV (7.7 at 4° from c, 6.0 along b and 5.8 nearly perpendicular to the bc plane). The plasmon is given for light polarised in the direction in which the crystal conducts best. With the transitions between bands, the lowest plasmon lies at 11.93 eV, where that polarisation's ε₁ rises through zero and ε₂, with the free electrons' part, is 0.14.", "For light polarised in the direction in which the crystal conducts best, the ε₂ of the transitions between bands is already over 1 at 0.3 eV, the lowest energy that is looked at, so no onset is given. A clear window, in which it stays under 1 just above the plasmon, is looked for only where the plasmon lies under 5 eV.", "At 633 nm, depending on the polarisation, the reflectance runs from 80 to 85%, a contrast of 5 points.", "The absorption of a small sphere of it in water has no strong, clear peak between 0.5 and 5 eV, but rises to 82 μm² per μm³ by 5 eV. The sphere's plasmon needs ε₁ near −3.5 and a small ε₂.", "The remaining notes are on the crystal's structure and ground state.", "The crystal's relaxation moved far from the starting structure."]}, "run_times": {"this_property": ["r²SCAN single point with independent-particle optics (10 atoms, 288 k-points, 144-point k-mesh for the optics, 134 bands, k·p interpolation between the k-points): 61 s on 16 vCPUs (AMD EPYC)."]}}